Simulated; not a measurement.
{"formula": "Ta2NiGe", "space_group": "P-1", "property": "optical response and colour of a metal", "method": {"name": "r²SCAN", "program": "dft", "known_error": "In our tests on 21 metals, its reflectance near 633 nm missed the measured one by 4 percentage points in the median, but by 19 to 28 in copper, TiN and AuAl₂, and in an earlier test by 38 in VN."}, "notes": ["The spectrum is that of independent particles, without local fields or spin–orbit coupling. The free electrons' damping isn't calculated, but taken as 0.1 eV. The transitions between bands are smeared by 0.1 eV, and their lifetimes, which would smooth peaks and dips, are left out.", "A reflectance is a flat surface's at normal incidence, and the colour is that of its mirror reflection in daylight. They and ε are means over polarisations. The film is free-standing and has that mean ε, and the sunlight is AM1.5G. The sphere is far smaller than the wavelength, and a value for a range is a mean over photon energy.", "The lowest plasmon is taken as the first energy at which ε₁ rises through zero with an ε₂ under 2, or under 5 if that zero is sharp. The strongest peak of energy loss can lie far higher. Over 8 eV ε₁ often grazes zero, so the plasmon can be many eV wide, and another zero could have counted. Its energy hasn't been tested against measurement."], "structure": {"cell": {"a": 5.024, "b": 5.076, "c": 5.093, "alpha": 105.03, "beta": 104.15, "gamma": 90.8}, "sites": [["Ta", "2i", 0.152, 0.2693, 0.1136], ["Ta", "2i", 0.2489, 0.8611, 0.5161], ["Ni", "2i", 0.379, 0.8055, 0.0409], ["Ge", "2i", 0.2806, 0.3988, 0.6728]], "relaxed_in": "r²SCAN", "starting_structure": "a calculated one from the Alexandria database"}, "values": {"unscreened_plasma_energy_of_free_electrons_eV": 2.72, "least_unscreened_plasma_energy_over_polarisations_eV": 2.52, "polarisation_of_plasmon_and_onset": "in the direction in which the crystal conducts best", "lowest_plasmon_eV": 20.31, "interband_onset_eV": null, "reflectance_percent": {"450 nm": 48, "550 nm": 49, "633 nm": 52, "650 nm": 52}, "permittivity_at_633_nm": {"ε1": 4.2, "ε2": 21}, "interband_ε2": {"0.5 eV": 67, "0.75 eV": 43, "1 eV": 39, "1.25 eV": 32, "1.5 eV": 23, "2 eV": 21, "3 eV": 17, "5 eV": 12}, "colour_CIELAB": {"L*": 76, "a*": 2, "b*": 2, "C*": 3}, "sunlight_absorbed_by_an_opaque_piece_percent": 45, "daylight_through_a_10_nm_film_percent": 23, "width_of_hyperbolic_range_eV": 0.0, "absorption_of_a_small_sphere_in_water_um2_per_um3": {"400 to 700 nm": 12, "700 to 1350 nm": 4.9}, "mean_interband_ε2_from_800_to_2500_nm": 38}, "ground_state": {"method": "r²SCAN", "program": "dft", "energy_above_hull_meV_per_atom": 65, "magnetic_order": "none"}, "notes_on_the_results": {"notes": ["The free electrons' plasma energy is 2.72 eV (3.0 at 49° from a, 2.6 at 32° from b and 2.5 at 22° from c). The plasmon is given for light polarised in the direction in which the crystal conducts best. That polarisation's ε₁ first rises through zero at 0.90 eV, but with an ε₂ of 42 that is too damped to count as a plasmon. The lowest zero that is sharp, or has little loss, is the plasmon at 20.31 eV.", "For light polarised in the direction in which the crystal conducts best, the ε₂ of the transitions between bands is already over 1 at 0.3 eV, the lowest energy that is looked at, so no onset is given. A clear window, in which it stays under 1 just above the plasmon, is looked for only where the plasmon lies under 5 eV.", "At 633 nm, depending on the polarisation, the reflectance runs from 51 to 53%, a contrast of 3 points by the unrounded values.", "The absorption of a small sphere of it in water has no strong, clear peak between 0.5 and 5 eV, but rises to 39 μm² per μm³ by 5 eV. The sphere's plasmon needs ε₁ near −3.5 and a small ε₂.", "From 4.88 eV to 6.36 eV, ε₁ is negative for one polarisation and positive for another, and that is the widest of several such stretches. But to count as hyperbolic it has to be larger in size than ε₂ in both, and no such range is 0.05 eV wide. Within that stretch it comes nearest at 5.40 eV, where ε is −2.1 + 12i at 47° from b and 1.4 + 11i at 15° from c."]}, "run_times": {"this_property": ["r²SCAN single point with independent-particle optics (8 atoms, 486 k-points, 127 bands, k·p interpolation between the k-points): 62 s on 16 vCPUs (AMD EPYC)."]}}